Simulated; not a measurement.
{"formula": "C8H8NO9Pr", "space_group": "P-1", "property": "effective masses", "method": {"name": "r²SCAN+rVV10 without spin–orbit coupling or phonons, as the bare bands' conductivity masses, averaged over each edge's carriers at 300 K", "program": "Our DFT code and BoltzTraP2 26.3.1"}, "notes": ["A carrier's mass is the harmonic mean over directions.", "The distance to the next band is the least at one k-point, among the states within 0.1 eV of the edge.", "A density-of-states mass gives the effective density of states at 300 K, and can lie under the conductivity mass where a band isn't parabolic.", "Real 4f levels, which are left out, can lie within the gap, and then take the place of a band edge.", "Values are capped at 50 mₑ. A heavier mass is only rough, and the interpolation's noise can make it far too light.", "Coordinates of k are in the reciprocal axes of the conventional cell.", "The remaining notes are on the crystal's structure and ground state.", "Pr is calculated as trivalent, with its 4f electrons held in the core, so their moment and levels are left out. Its PAW file is pslibrary's, regenerated with an added f projector that was set by agreement with VASP.", "Pr's filled 4f level can really lie above the anions' bands, and narrow the gap greatly.", "The gap in r²SCAN+rVV10 is usually too narrow, unless a real 4f level lies inside it."], "caution": "Some of these results are doubtful; see the notes after them.", "values": {"electron_mass_mₑ": 4.1, "electron_masses_by_direction_mₑ": {"at 3° from a": 1.9, "at 8° from b": 5.6, "at 3° from the normal to the ab plane": "over 50"}, "electron_mass_within_layers_mₑ": 8.2, "electron_density_of_states_mass_mₑ": 4.8, "effective_density_of_conduction_states_at_300_K_per_cm3": 2.7e+20, "conduction_bottom_at": "zone-boundary point k = (0, 0.5, −0.5)", "distance_to_the_next_conduction_band_eV": 0.37, "hole_mass_mₑ": 13, "hole_masses_by_direction_mₑ": {"at 21° from [1−10]": 5.4, "at 13° from [110]": 32, "normal to the ab plane": "over 50"}, "hole_mass_within_layers_mₑ": 21, "hole_density_of_states_mass_mₑ": 11, "effective_density_of_valence_states_at_300_K_per_cm3": 8.7e+20, "valence_top_at": "zone-boundary point k = (0.5, 0.5, −0.5)", "distance_to_the_next_valence_band_eV": 0.06}, "structure": {"cell": {"a": 7.444, "b": 8.434, "c": 9.337, "alpha": 110.63, "beta": 103.9, "gamma": 100.37}, "sites": [["N", "2i", 0.1812, 0.4734, 0.3732], ["H", "2i", 0.0757, 0.3269, 0.9313], ["H", "2i", 0.059, 0.1601, 0.7806], ["H", "2i", 0.0118, 0.1335, 0.5266], ["H", "2i", 0.0983, 1.0941, -0.0007], ["H", "2i", 0.2319, 0.567, 0.334], ["H", "2i", 0.308, 0.1886, 0.0996], ["H", "2i", 0.315, 0.3819, 0.6954], ["H", "2i", 0.4109, 0.6078, 0.5856], ["Pr", "2i", 0.3471, 0.8475, 0.1085], ["C", "2i", 0.0119, 0.341, 0.2731], ["C", "2i", 0.0495, 0.785, 0.6652], ["C", "2i", 0.0616, 0.2308, 0.4833], ["C", "2i", 0.236, 0.9263, 0.7526], ["C", "2i", 0.2301, 0.37, 0.579], ["C", "2i", 0.2858, 0.4915, 0.5205], ["C", "2i", 0.4287, 0.4532, 0.0305], ["C", "2i", 0.4846, 0.905, 0.4952], ["O", "2i", 0.0098, 0.7907, 0.1462], ["O", "2i", 0.0707, 0.6588, 0.8606], ["O", "2i", 0.1988, 0.0932, 0.0871], ["O", "2i", 0.265, 0.0591, 0.7188], ["O", "2i", 0.2963, 0.5189, 0.0586], ["O", "2i", 0.3673, 0.9086, 0.8565], ["O", "2i", 0.3896, 0.7812, 0.358], ["O", "2i", 0.4584, 0.3175, 0.0461], ["O", "2i", 0.4444, 0.1111, 0.3768]], "relaxed_in": "r²SCAN+rVV10", "starting_structure": "a measured one from the Crystallography Open Database"}, "ground_state": {"method": "r²SCAN+rVV10", "program": "our DFT code", "energy_above_hull_meV_per_atom": 119, "magnetic_order_without_4f_moments": "none"}, "notes_on_the_results": {"notes": ["Electrons, whose edge lies at the zone-boundary point k = (0, 0.5, −0.5): 1.87 mₑ at 3° from a, 5.60 at 8° from b and 75 at 3° from the normal to the ab plane, with a harmonic mean of 4.14. Within the layers the mass runs from 5.35 mₑ at 9° from b to 17.3 at 12° from c, with a harmonic mean of 8.18. Their density-of-states mass, with all bands and valleys, is 4.85 mₑ. At the edge's own wavevector, the next band lies 0.50 eV higher. Among the states within 0.1 eV of the edge, that vertical distance falls to about 0.37 eV.", "Holes, whose edge lies at the zone-boundary point k = (0.5, 0.5, −0.5): 5.39 mₑ at 21° from [1−10], 32.1 at 13° from [110] and 160 normal to the ab plane, with a harmonic mean of 13.5. Within the layers the mass runs from 12.1 mₑ at 17° from the normal to the ac plane to 85 at 2° from c, with a harmonic mean of 21.1, or 19.4 with the heavier counted as 50. Their density-of-states mass, with all bands and valleys, is 10.6 mₑ. At the edge's own wavevector, the next band lies 0.25 eV lower. Among the states within 0.1 eV of the edge, that vertical distance falls to about 0.06 eV.", "The remaining notes are on the crystal's structure and ground state.", "The crystal's relaxation moved far from the starting structure."], "on_the_method": {"known_error": "We have no test on bands as narrow as its electrons' and holes', whose masses depend strongly on the functional, and whose real carriers often hop as small polarons."}}, "run_times": {"this_property": ["Our DFT code, r²SCAN+rVV10 single point with band energies, 4 runs (54 atoms, 3×3×3 k-mesh): from 23 s (bands at 62 k-points) to 51 s (bands at 296 k-points) on 16 vCPUs (AMD EPYC), summing to 2.9 min.", "BoltzTraP2, band interpolation and Boltzmann transport (54 atoms, 5 bands, 318 irreducible k-points): 4 s on 4 vCPUs (AMD EPYC).", "Together these used 46 vCPU-minutes."]}}